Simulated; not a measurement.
{"formula": "SrHI3O9", "space_group": "P2_1/c", "property": "relaxed structure and ground state", "method": {"name": "PBEsol", "program": "dft", "in_general": "The crystal is relaxed with density functional theory in a plane-wave PAW code, using PBEsol, a GGA functional, with spin. DFT starts from a learned potential's guess (PET-MAD or PET-OMat) where that lies near the starting structure, and from the starting structure too where the guess goes far. A few collinear magnetic orders are tried wherever a moment survives, and the relaxation keeps the starting symmetry unless such an order lowers it. All this is at 0 K, for perfectly ordered crystals, without zero-point energy, spin–orbit coupling, a Hubbard U or long-range dispersion forces."}, "values": {"volume_Å3_per_atom": 14.53, "density_g_per_cm3": 5.01, "formation_energy_eV_per_atom": -0.939, "band_gap_eV": 3.03, "least_direct_gap_eV": 3.03, "magnetic_order": "none"}, "structure": {"cell": {"a": 6.975, "b": 15.981, "c": 7.309, "beta": 93.07}, "sites": [["Sr", "4e", 0.2379, 0.0435, 0.3785], ["H", "4e", 0.0455, 0.6306, 0.8095], ["I", "4e", 0.1446, 0.2315, 0.0341], ["I", "4e", 0.2676, 0.5242, 0.3871], ["I", "4e", 0.3834, 0.6845, 0.8585], ["O", "4e", 0.1182, 0.5143, 0.1762], ["O", "4e", 0.1349, 0.1863, 0.2691], ["O", "4e", 0.1503, 0.1607, 0.6227], ["O", "4e", 0.1702, 0.0588, 0.0247], ["O", "4e", 0.1747, 0.6107, 0.7616], ["O", "4e", 0.2177, 0.7452, 0.4667], ["O", "4e", 0.4098, 0.222, 0.0164], ["O", "4e", 0.4461, 0.6121, 0.0428], ["O", "4e", 0.486, 0.0266, 0.8109]], "relaxed_in": "PBEsol", "starting_structure": "a calculated one from the Open Quantum Materials Database", "before_relaxation": {"space_group": "P2_1/c", "cell": {"a": 6.987, "b": 15.782, "c": 7.273, "beta": 93.35}, "sites": [["Sr", "4e", 0.2431, 0.0421, 0.3818], ["H", "4e", 0.044, 0.6308, 0.8079], ["I", "4e", 0.1469, 0.2299, 0.0326], ["I", "4e", 0.2676, 0.5269, 0.3857], ["I", "4e", 0.3812, 0.6879, 0.8569], ["O", "4e", 0.1152, 0.5178, 0.1747], ["O", "4e", 0.1366, 0.1853, 0.27], ["O", "4e", 0.1562, 0.1611, 0.6247], ["O", "4e", 0.1704, 0.0576, 0.0233], ["O", "4e", 0.1725, 0.6124, 0.7589], ["O", "4e", 0.215, 0.7399, 0.4627], ["O", "4e", 0.4126, 0.218, 0.0163], ["O", "4e", 0.4408, 0.6156, 0.046], ["O", "4e", 0.4823, 0.0265, 0.8063]]}}, "notes_on_the_results": {"notes": ["Relaxed SrHI₂O₆(IO₃): space group P2_1/c, 56 atoms in the primitive cell, 14.53 Å³ per atom, 5.01 g/cm³", "Neighbours: Sr has 9 O (8 at 2.50 to 2.68 and 1 at 3.09 Å) [1 more O at 3.53 Å]. H has 1 O at 1.03 Å, and faces 1 O at 1.55 Å (O–H···O 179°). I1 and I3 have 4 O (3 at 1.81 to 1.98 and 1 at 2.24 to 2.34 Å). I2 has 3 O (2 at 1.82 and 1 at 1.84 Å) [IO₃ trigonal pyramid]. O1 has 1 I at 1.82 Å and 2 Sr at 2.54 and 2.55 Å. O2 has 2 I at 1.87 and 2.34 Å and 1 Sr at 2.51 Å. O3 has 1 H at 1.55 Å on another atom, 1 I at 1.84 Å and 1 Sr at 2.68 Å. O4 and O9 have 1 I at 1.82 to 1.84 Å and 1 Sr at 2.62 to 2.68 Å. O5 has 1 H at 1.03 Å, 1 I at 1.98 Å and 1 Sr at 2.64 Å. O6 has 1 I at 1.82 Å. O7 has 2 I at 1.87 and 2.24 Å (122° apart). O8 has 1 I at 1.81 Å and 2 Sr at 2.50 and 3.09 Å.", "Formation energy: −0.939 eV per atom, from fcc Sr (space group Fm-3m), H₂ molecules, solid I₂ (space group Cmce) and O₂ molecules.", "Magnetism: no moments survive from a start with parallel spins.", "Band gap (PBEsol): 3.03 eV, direct, at the zone-boundary point k = (0.5, 0, 0). Here k is in the reciprocal axes of the conventional cell."]}, "run_times": {"this_calculation": ["The learned potential PET-MAD, first guess at the structure, which DFT may not use (56 atoms): 27 s on 4 vCPUs (AMD EPYC).", "PBEsol single point, 2 runs (56 atoms): 15 s (12 k-points, spin-polarised) and 32 s (48 k-points) on 16 vCPUs (AMD EPYC).", "PBEsol relaxation (56 atoms, 12 k-points, 9 steps): 21 s on 16 vCPUs (AMD EPYC).", "PBEsol single point with band energies, 2 runs (56 atoms, 16 k-points): 29 s (bands at 48 k-points) and 32 s (bands at 15 k-points) on 16 vCPUs.", "Together these used 36 vCPU-minutes."]}}